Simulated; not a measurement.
{"series": "recombinative desorption, as the crystal changes (reaction: Cl* + H* → HCl(g); face: (001)-2×1; cover of the other sites: H; site: two neighbouring top atoms that aren't dimerised; strain: strained by −3.0% in its plane)", "what_changes": "the crystal", "about": "These values are gathered from the members' own records, and the series may have further members that aren't given here. A pair of members is compared in the methods that have both. The methods disagree on it if two put it in opposite orders, each by more than any stated margin, and it's otherwise too close to tell if one is within that margin. Signs are counted likewise. A percentage is null where the mean size is within the margin. Agreement between methods doesn't show that they're right.", "quantities": [{"quantity": "the barrier from the lowest earlier minimum on the surface to the saddle, in eV"}, {"quantity": "the largest rise on the whole way from the reactants to the products, any desorption included, in eV"}, {"quantity": "the reaction energy, in eV", "methods_and_checks": ["Plane-wave PAW DFT on slabs in the DFT code, with no zero-point terms. A learned potential proposed the structures, r²SCAN+rVV10 converged them, and any other method is a single point on those. This sort of step missed our check against measurements. Against 6 measured barriers to the desorption of H₂ from Si, Ge and diamond, and of HCl and HBr from Ge, with zero-point terms added and the lowest of our mechanisms for each, r²SCAN+rVV10 was off by 0.33 eV on average (15% of their mean size), and too high in 4. On the same structures the error was 0.34 eV (15%) in HSE06-D3(BJ), 0.43 eV (19%) in rev-vdW-DF2, 0.49 eV (21%) in RPBE. Of 8 differences over 0.3 eV between those cases, r²SCAN+rVV10 had the right sign in 8, and was off by 0.63 eV (39%) on average. Most of the references rest on desorption peaks with an assumed prefactor, and are uncertain by about 15%. The largest misses, on diamond, are each for one mechanism. RPBE has no dispersion term, so can put a state that dispersion binds, as it does a large adsorbed molecule, far too high. The methods' agreement is therefore also counted without it. A value “on a cluster” is a hybrid's on the slab, corrected to the named method on a cluster that is cut from it, and so isn't independent of that hybrid's."], "members": [{"member": "Ge, with one atom from each of two neighbouring top atoms that aren't dimerised (GeH–Cl and GeH–H)", "r²SCAN+rVV10": 0.51, "HSE06-D3(BJ)": 0.53, "rev-vdW-DF2": 0.45, "RPBE": 0.05, "ωB97M-V on a cluster": 0.55}, {"member": "Si, with one atom from each of two neighbouring top atoms that aren't dimerised (SiH–Cl and SiH–H)", "r²SCAN+rVV10": 0.85, "CCSD(T) on a cluster": 0.85, "HSE06-D3(BJ)": 0.86, "rev-vdW-DF2": 0.8, "RPBE": 0.3, "ωB97M-V": 0.93}], "agreement": {"margin": 0.03, "all methods but RPBE and ωB97M-V on a cluster and CCSD(T) on a cluster": {"on_each_member's_sign": {"agree": 2, "disagree": 0}, "on_each_pair's_order": {"agree": 1, "disagree": 0}}, "all methods": {"on_each_member's_sign": {"agree": 2, "disagree": 0}, "on_each_pair's_order": {"agree": 1, "disagree": 0}}, "HSE06-D3(BJ) against r²SCAN+rVV10": {"on_each_member's_sign": {"agree": 2, "disagree": 0}, "on_each_pair's_order": {"agree": 1, "disagree": 0}, "mean_difference": 0.015, "mean_absolute_difference_as_percent_of_the_mean_size": 2.2, "mean_absolute_difference_in_changes_between_members_as_percent_of_their_mean_size": 2.9}, "rev-vdW-DF2 against r²SCAN+rVV10": {"on_each_member's_sign": {"agree": 2, "disagree": 0}, "on_each_pair's_order": {"agree": 1, "disagree": 0}, "mean_difference": -0.055, "mean_absolute_difference_as_percent_of_the_mean_size": 8.1, "mean_absolute_difference_in_changes_between_members_as_percent_of_their_mean_size": 2.9}, "RPBE against r²SCAN+rVV10": {"on_each_member's_sign": {"agree": 2, "disagree": 0}, "on_each_pair's_order": {"agree": 1, "disagree": 0}, "mean_difference": -0.505, "mean_absolute_difference_as_percent_of_the_mean_size": 74.3, "mean_absolute_difference_in_changes_between_members_as_percent_of_their_mean_size": 26.5}}}]}